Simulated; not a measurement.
{"formula": "FeBe5", "space_group": "F-43m", "property": "surface energy and work function", "of": {"face": "(1 0 0)", "terminations": ["Be, with 2 Be at 0.73 Å beneath it as cut", "2 Be, with Fe at 0.73 Å beneath it as cut"]}, "method": {"name": "r²SCAN on a slab", "program": "dft", "known_error": "In our r²SCAN tests on four faces of Fe and Ni, work functions were 0.25 to 1.0 eV too low, and Fe's mean surface energy matched measurement; other magnets' are untested."}, "notes": ["The slab was started in the crystal's magnetic order, and no other was tried at the face.", "The surface stress is rough: in our test on one face of a metal, it went from 0.8 to 1.9 N/m with the mesh and the thickness.", "The moments are sizes, for each element's outermost atoms, however deep those lie. Each is within a sphere whose radius is about 0.4 of its atom's shortest bond, so a change in that bond at the face changes the value by that alone.", "The cut breaks 57.9 Be–Be (2.05 to 2.46 Å) and 34.7 Fe–Be (2.43 to 2.54 Å) bonds per nm², for the two new faces together.", "The slab's two sides differ, so its energy and stress are their means, and any pair of numbers is in the order of the terminations.", "The slab is bare and stoichiometric. A learned potential (PET-OMat) chose its cut and starting positions, from which r²SCAN relaxed it, with its middle held. A reconstruction may have been missed, and no other thickness was tried.", "The remaining notes are on the crystal's structure and ground state.", "A real form can lie above another if it is made at high pressure or temperature. DFT can also misrank two forms, as r²SCAN puts rutile above anatase, and hcp Co above bcc.", "r²SCAN puts the magnetic metals Cr, Fe and Co too low in energy beside many of their compounds, so one that has been made can seem unstable, most of all where that element is among its competing phases.", "r²SCAN can give a metal moments that are too large, or that the real one lacks, and can choose the wrong order."], "caution": "The crystal's structure or ground state is in some doubt; see the notes after the results.", "values": {"mean_surface_energy_J_per_m2": 2.45, "work_function_eV": [4.85, 4.84], "mean_tensile_surface_stress_averaged_over_directions_N_per_m": 0.5, "outer_atoms_move_out_from_slab_middle_A": [{"Be": -0.43}, {"Be": -0.11}], "moment_within_spheres_of_topmost_atoms_μB": [{"Fe": 2.28}, {"Fe": 2.54}], "their_moment_within_spheres_in_the_crystal_μB": [{"Fe": 2.3}, {"Fe": 2.3}]}, "structure": {"cell": {"a": 5.871}, "sites": [["Fe", "4a", 0, 0, 0], ["Be", "4c", 0.25, 0.25, 0.25], ["Be", "16e", 0.6256, 0.6256, 0.6256]], "relaxed_in": "r²SCAN", "starting_structure": "a calculated one from the Materials Project", "slab": {"atoms": 48, "thickness_A": 11.7, "surface_cell": {"a": 5.88, "b": 5.88, "gamma": 90.0}}}, "ground_state": {"method": "r²SCAN", "program": "dft", "energy_above_hull_meV_per_atom": 77, "magnetic_order": "antiferromagnetic"}, "notes_on_the_results": {"notes": ["Another cut of this face gives 2.44 J/m².", "The remaining notes are on the crystal's structure and ground state.", "Another structure of this formula, one from Alexandria in space group Cmmm, lies 29 meV per atom below the crystal.", "In its magnetic order, a distortion strains the crystal by up to 0.3% and shifts atoms by up to 0.02 Å, which is averaged out in the structure that is given."]}, "run_times": {"this_property": ["The learned potential PET-OMat, first guess at the structure, which DFT may not use (24 atoms): 10 s on 4 vCPUs (Intel Xeon).", "The learned potential PET-OMat, screening and relaxations of candidate slabs, 4 runs: from 40 s (at most 96 atoms, 1 face) to 3.4 min (at most 96 atoms, 4 faces) on 16 vCPUs (AMD EPYC), summing to 7.1 min.", "r²SCAN relaxation in a fixed cell, 5 runs (spin-polarised, cell with vacuum): from 2.1 min (48 atoms, 49 k-points, 4 steps) to 7.0 min (96 atoms, 28 k-points, 6 steps) on 16 vCPUs (Intel Xeon), summing to 23 min.", "r²SCAN single point, 9 runs (spin-polarised): from 51 s (24 atoms, 1,024 k-points) to 8.0 min (48 atoms, 600 k-points) on 16 vCPUs (Intel Xeon), summing to 34 min.", "Together these used 17 vCPU-hours.", "These runs were for 5 cuts of its faces together."]}}